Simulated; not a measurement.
{"formula": "NaFe3(SO4)2(OH)6", "space_group": "C2", "property": "a calculation that gave no result", "of": {"calculation": "Bader's analysis"}, "method": {"name": "Bader's analysis, for the crystal as relaxed in r²SCAN+U (U = 2.5 eV on Fe)", "program": "dft"}, "notes": ["The remaining notes are on the crystal's structure and ground state.", "In our tests on oxides, the gap in r²SCAN with a U missed measured ones by 0.5 eV on average, and was about as often too wide as too narrow.", "r²SCAN+U can choose the wrong magnetic order, or give one to a crystal that really has none."], "caution": "The crystal's structure or ground state is in some doubt; see the notes after the results.", "structure": {"cell": {"a": 11.782, "b": 7.344, "c": 6.936, "beta": 121.2}, "sites": [["Na", "2a", 0, 0, 0], ["Fe", "2b", 0, 0.9816, 0.5], ["Fe", "4c", 0.249, 0.7327, 0.9998], ["H", "4c", 0.012, 0.6884, 0.6936], ["H", "4c", 0.0125, 0.2785, 0.692], ["H", "4c", 0.193, 0.4828, 0.7183], ["S", "4c", 0.1869, 0.4824, 0.3141], ["O", "4c", 0.069, 0.1708, 0.7434], ["O", "4c", 0.07, 0.7948, 0.7421], ["O", "4c", 0.098, 0.4832, 0.4037], ["O", "4c", 0.1613, 0.317, 0.1744], ["O", "4c", 0.1615, 0.6475, 0.1742], ["O", "4c", 0.1734, 0.9822, 0.4955], ["O", "4c", 0.2426, 0.483, 0.8827]], "relaxed_in": "r²SCAN+U (U = 2.5 eV on Fe)", "starting_structure": "a measured one from the Crystallography Open Database"}, "ground_state": {"method": "r²SCAN+U", "program": "dft", "energy_above_hull_meV_per_atom": 0, "magnetic_order": "antiferromagnetic"}, "notes_on_the_results": {"notes": ["The DFT code has no result, since this run didn't finish.", "The remaining notes are on the crystal's structure and ground state.", "The crystal's relaxation began in space group R-3m with 26 atoms in the primitive cell, and didn't keep that symmetry.", "In rougher runs, whose k-points may differ, another magnetic order has nearly the lowest one's energy, and a gap in r²SCAN+U that is about 0.3 eV narrower.", "A non-collinear magnetic order, of which none was calculated, is likely to be lower."]}, "run_times": {"this_calculation": ["r²SCAN+U single point with Bader charges, stopped by an error, 2 runs (52 atoms, 108 k-points, spin-polarised): 11 to 12 min each on 16 vCPUs (AMD EPYC).", "r²SCAN+U single point with Bader charges, stopped by an error (52 atoms, 108 k-points, spin-polarised): 12 min on 32 vCPUs (AMD EPYC).", "Together these used 12 vCPU-hours."]}}